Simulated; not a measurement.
{"formula": "In4SnS7", "space_group": "Pc", "property": "electric field gradients and quadrupole couplings", "method": {"name": "r²SCAN+rVV10", "program": "dft", "known_error": "In our tests on 74 crystals, 83 quadrupole couplings of various elements lay typically 10% from the measured ones, and within 25% four times in five, though small ones can be far off."}, "notes": ["The gradients are for atoms at rest. Vzz is the tensor's principal value of largest size. A coupling is the size of eQVzz/h, for the isotope's tabulated quadrupole moment Q (Stone, IAEA, INDC(NDS)-0833, 2021). A site's number counts its element's sites in the structure's order.", "Spin–orbit coupling is left out, which can move the gradients at and beside In and Sn. In our tests it moved some heavy elements' by next to nothing, and Bi's in Bi₂Se₃ by over half.", "The remaining notes are on the crystal's structure and ground state.", "The gap in r²SCAN+rVV10 is typically 20 to 30% too narrow, by our tests."], "structure": {"cell": {"a": 7.735, "b": 6.812, "c": 13.217, "beta": 108.24}, "sites": [["In", "2a", 0, 0.071, 0], ["In", "2a", 0.2598, 0.415, 0.5164], ["In", "2a", 0.3919, 0.26, 0.2541], ["In", "2a", 0.5151, 0.0849, 0.0058], ["Sn", "2a", 0.8715, 0.3522, 0.2113], ["S", "2a", 0.1021, 0.0708, 0.2003], ["S", "2a", 0.2178, 0.2536, 0.9284], ["S", "2a", 0.3756, 0.3972, 0.7071], ["S", "2a", 0.506, 0.2631, 0.4535], ["S", "2a", 0.6303, 0.0727, 0.2047], ["S", "2a", 0.7421, 0.2934, 0.9684], ["S", "2a", 0.9619, 0.2643, 0.4304]], "relaxed_in": "r²SCAN+rVV10", "starting_structure": "a guess, made by putting other elements into another crystal's structure, and relaxing or resizing it with learned potentials"}, "values": {"sites": {"In1": {"Vzz_1e21_V_per_m2": -8.15, "asymmetry": 0.2, "Vzz_axis": "at 29° to its shortest bond (to S)", "isotope": "115In", "quadrupole_coupling_size_MHz": 152, "highest_NQR_line_MHz": 25.3}, "In2": {"Vzz_1e21_V_per_m2": -10.8, "asymmetry": 0.5, "Vzz_axis": "at 17° to its shortest bond (to S)", "isotope": "115In", "quadrupole_coupling_size_MHz": 202, "highest_NQR_line_MHz": 33.0}, "In3": {"Vzz_1e21_V_per_m2": -7.43, "asymmetry": 0.7, "Vzz_axis": "towards a neighbouring S", "isotope": "115In", "quadrupole_coupling_size_MHz": 139, "highest_NQR_line_MHz": 22.2}, "In4": {"Vzz_1e21_V_per_m2": -5.8, "asymmetry": 0.23, "Vzz_axis": "at 15° to its shortest bond (to S)", "isotope": "115In", "quadrupole_coupling_size_MHz": 108, "highest_NQR_line_MHz": 18.0}, "Sn": {"Vzz_1e21_V_per_m2": -14.4, "asymmetry": 0.52}, "S1": {"Vzz_1e21_V_per_m2": -5.83, "asymmetry": 0.41, "isotope": "33S", "quadrupole_coupling_size_MHz": 9.78, "highest_NQR_line_MHz": 5.02}, "S2": {"Vzz_1e21_V_per_m2": -6.59, "asymmetry": 0.15, "isotope": "33S", "quadrupole_coupling_size_MHz": 11.1, "highest_NQR_line_MHz": 5.55}, "S3": {"Vzz_1e21_V_per_m2": -13.4, "asymmetry": 0.35, "isotope": "33S", "quadrupole_coupling_size_MHz": 22.4, "highest_NQR_line_MHz": 11.4}, "S4": {"Vzz_1e21_V_per_m2": -7.04, "asymmetry": 0.25, "isotope": "33S", "quadrupole_coupling_size_MHz": 11.8, "highest_NQR_line_MHz": 5.97}, "S5": {"Vzz_1e21_V_per_m2": -4.86, "asymmetry": 0.36, "isotope": "33S", "quadrupole_coupling_size_MHz": 8.15, "highest_NQR_line_MHz": 4.16}, "S6": {"Vzz_1e21_V_per_m2": -8.54, "asymmetry": 0.55, "isotope": "33S", "quadrupole_coupling_size_MHz": 14.3, "highest_NQR_line_MHz": 7.51}, "S7": {"Vzz_1e21_V_per_m2": -11.1, "asymmetry": 0.36, "isotope": "33S", "quadrupole_coupling_size_MHz": 18.6, "highest_NQR_line_MHz": 9.51}}}, "ground_state": {"method": "r²SCAN+rVV10", "program": "dft", "energy_above_hull_meV_per_atom": 65, "magnetic_order": "none"}, "notes_on_the_results": {"notes": ["By Löwdin's projections, In1's p orbital along the axis of Vzz holds 0.53 electrons, and the two across it 0.49 each on average; In2's p orbital along the axis of Vzz holds 0.54 electrons, and the two across it 0.49 each on average; In3's p orbital along the axis of Vzz holds 0.53 electrons, and the two across it 0.50 each on average. These counts move charge from anions to cations, so they compare only between sites with like neighbours, and to about 0.03 electron. In our tests an imbalance of under 0.2 electron followed the gradient poorly."]}, "run_times": {"this_property": ["r²SCAN+rVV10 single point with electric field gradients (24 atoms, 60 k-points): 22 s on 16 vCPUs (AMD EPYC).", "r²SCAN+rVV10 single point (24 atoms, 60 k-points): 34 s on 16 vCPUs (AMD EPYC).", "Together these used 15 vCPU-minutes."]}}